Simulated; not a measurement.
{"material": "Hf0.75Zr0.25O2 with Ga on 12.5% of the cation sites and compensating vacancies on 3.12% of the O sites, stress-free", "series": ["Fluorite oxides with 4 Ga on cation sites and 2 anion vacancies, in a cell of 32 formula units, stress-free: the host changes", "Hf0.75Zr0.25O2 with 4 X on cation sites and 2 anion vacancies, in a cell of 32 formula units, stress-free: the element X changes", "Hf0.75Zr0.25O2 with 2n Ga on cation sites and n anion vacancies, in a cell of 32 formula units, stress-free: the number n changes"], "method": "Plane-wave PAW DFT in our DFT code, with static nuclei, in a neutral periodic cell of 32 formula units, Hf21Zr7Ga4O62. Structures were searched with the learned potential PET-MAD, which also proposed the steps, and relaxed on r²SCAN+rVV10's forces at the k-point (¼, ¼, ¼). Values in r²SCAN, PBEsol and LDA are each relaxed again in that functional, on its own lattice, and HSE06's are single points on the r²SCAN+rVV10 structures. Energies, gaps and charges are taken on four k-points that include Γ, after a search for lower electronic states, which also tries spin in the main method, and in the others if the gap is narrow. A gap is between the last filled and the first empty level there, a defect's included. The smooth cutoff is centred at 570 eV, or 510 eV in HSE06. The cell's edges are free and its angles held, but for the monoclinic phase's own. The polar phase's long axis is a, its polar and spacer layers alternate along b, and its polar axis is c. Space groups are those of the pure oxides. Each phase was tested for a plateau by relaxing its atoms further, towards 0.001 eV/Å, and then its cell if they moved, and any fall of over 0.5 meV per formula unit was kept. The cations are in one fixed quasi-random arrangement. VASP 6.6.1 repeated the r²SCAN+rVV10 points at (¼, ¼, ¼) and 600 eV. Coordinations are Hoppe's effective ones, with their weighted bond lengths. PET-MAD tried each compensating vacancy or guest anion on each site in turn, separately in each stress-free phase. With several such vacancies that reaches only a few of their arrangements, so a phase's lowest one may lie several to tens of meV per formula unit under the one that is given. The search for the tetragonal phase leans against forms in which Hf and Zr lose their eighth bond, and of two searches for a sevenfold phase, one that keeps it whole is preferred to one that half collapses. Two cells' levels are lined up by the mean electrostatic potential at their O atoms. There is no vibrational, surface or interface energy.", "known_errors": ["The checks against measurements give mean differences, for r²SCAN+rVV10 unless another method is named. Our marks were set beforehand. A value's is in brackets, and changes between compositions or stresses have to be within 50% of their size, with 80% going the right way.", "The polar phase's lattice constants, against measured ones of HfO2 with Ce, Y or Zr and of ZrO2: 0.6% off on 16 values (mark 1%). This met our marks.", "The HSE06 gap, against a film of Hf0.5Zr0.5O2: 6% too high on 1 value (mark 10%). This met our marks.", "The tetragonal phase's energy over the monoclinic's at 0 K, against the heats of that change in hot HfO2 and ZrO2: 28% too high on 2 values (mark 30%); the change is 98% off. This missed our marks.", "Whether the dopants with which one lab found a high remanent polarisation (Y, La, Sr, Ba, Nd, Sm and Er) favour polar over monoclinic HfO2, at 6.25%, more than those with a low one (Al, Ga, In, Mg, Co and Ni): 42 of 42 pairs go the right way. This met our marks. The order within either group wasn't tested.", "Which way HfO2's phases move with more Y, Sr, Ba, Mg or Ce, against experiment: 5 of 6 go the right way. This met our marks. The wrong one is Mg's.", "Other dopants weren't checked, nor the effects of vacancies or strain.", "VASP's r²SCAN+rVV10 differs by 6% on 23 energies (of 36 meV per formula unit on average).", "In undoped crystals, on 33 energies (of 47 meV per formula unit on average), the differences from the RPA are 6% for r²SCAN+rVV10, 33% for r²SCAN, 13% for PBEsol, 35% for LDA and 50% for HSE06.", "A doped cell's stress-free phases are searched twice, the second time harder. So a lower form may remain.", "Another quasi-random arrangement of the dopants changed 84 energies between phases by 24% on average, and 28 meV per formula unit at most."], "doubts": ["Some of these results are doubtful; see the notes after them."], "energy_over_the_polar_phase_meV_per_formula_unit": {"monoclinic (P2₁/c)": {"r²SCAN+rVV10": -17.5, "r²SCAN": -32.3, "PBEsol": -31.8, "LDA": -22.4, "HSE06": -42.5, "r²SCAN+rVV10 in VASP": -18.2, "methods_agree_on_the_sign": "yes"}, "antipolar orthorhombic (Pbca)": {"r²SCAN+rVV10": 13.7, "r²SCAN": 22.4, "PBEsol": 16.1, "LDA": 12.2, "HSE06": 28.2, "r²SCAN+rVV10 in VASP": 11.2, "methods_agree_on_the_sign": "yes"}, "tetragonal (P4₂/nmc)": {"r²SCAN+rVV10": -33.6, "r²SCAN": -27.4, "PBEsol": -30.7, "LDA": -41.1, "HSE06": -27.2, "r²SCAN+rVV10 in VASP": -35.1, "methods_agree_on_the_sign": "yes"}, "non-polar orthorhombic (Pbcn)": {"r²SCAN+rVV10": 62.9, "r²SCAN": 29.4, "PBEsol": 60.8, "HSE06": 11.4, "r²SCAN+rVV10 in VASP": 68.3, "methods_agree_on_the_sign": "yes among these, but there is no value in LDA"}}, "lowest_of_these": {"r²SCAN+rVV10": "tetragonal", "r²SCAN": "monoclinic", "PBEsol": "monoclinic or tetragonal (within 2 meV)", "LDA": "tetragonal", "HSE06": "monoclinic", "r²SCAN+rVV10 in VASP": "tetragonal"}, "r²SCAN+rVV10_over_the_polar_phase_in_two_other_quasi_random_arrangements_searched_once_meV_per_formula_unit": [{"monoclinic": -48.5, "antipolar": -7.6, "tetragonal": -19.4}, {"monoclinic": -41.7, "antipolar": 4.4, "tetragonal": -29.3}], "changes": {"from": "Hf0.75Zr0.25O2, stress-free", "the monoclinic (P2₁/c) phase's energy over the polar phase's, in meV per formula unit": {"r²SCAN+rVV10": 24.0, "r²SCAN": 26.4, "PBEsol": 26.8, "LDA": 24.4, "HSE06": 25.0, "methods_agree_on_the_sign": "yes"}, "the antipolar orthorhombic (Pbca) phase's energy over the polar phase's, in meV per formula unit": {"r²SCAN+rVV10": 32.0, "r²SCAN": 36.9, "PBEsol": 31.5, "LDA": 29.5, "HSE06": 40.2, "methods_agree_on_the_sign": "yes"}, "the tetragonal (P4₂/nmc) phase's energy over the polar phase's, in meV per formula unit": {"r²SCAN+rVV10": -101.1, "r²SCAN": -96.8, "PBEsol": -93.5, "LDA": -94.8, "HSE06": -92.8, "methods_agree_on_the_sign": "yes"}, "the non-polar orthorhombic (Pbcn) phase's energy over the polar phase's, in meV per formula unit": {"r²SCAN+rVV10": -14.4, "r²SCAN": -4.2, "PBEsol": -13.4, "HSE06": 4.0, "methods_agree_on_the_sign": "no among these, but there is no value in LDA"}, "the polar phase's gap, in eV": {"r²SCAN+rVV10": -0.28, "r²SCAN": -0.23, "PBEsol": -0.27, "LDA": -0.27, "HSE06": -0.28, "methods_agree_on_the_sign": "yes"}, "the polar phase's last filled and first empty levels, in eV": {"HSE06": [0.01, -0.27]}}, "phases": {"polar orthorhombic (Pca2₁)": {"search": "PET-MAD relaxed 339 starts, of which 146 kept this phase, and r²SCAN+rVV10 refined 5.", "r²SCAN+rVV10": {"a_b_c_A": [5.243, 5.007, 5.051], "volume_per_cation_site_A3": 33.15, "by_element": {"Ga": {"coordination": 5.1, "bond_A": 1.958, "bader_charge_e": 2.01}, "Hf": {"coordination": 6.3, "bond_A": 2.113, "bader_charge_e": 2.72}, "Zr": {"coordination": 6.6, "bond_A": 2.137, "bader_charge_e": 2.69}, "O": {"coordination": 3.2, "bond_A": 2.098, "bader_charge_e": -1.35}}, "mean_anion_shifts_from_fluorite_A": {"tetragonal_along_a": 0.368, "polar_along_c": 0.235, "antipolar_along_c": 0.276}, "rms_shift_from_the_pure_phase_A": 0.28}, "r²SCAN": {"a_b_c_A": [5.264, 5.019, 5.066]}, "PBEsol": {"a_b_c_A": [5.238, 5.007, 5.049]}, "LDA": {"a_b_c_A": [5.185, 4.968, 5.005]}, "gap_eV": {"r²SCAN+rVV10": 4.4, "r²SCAN": 4.44, "PBEsol": 3.85, "LDA": 3.87, "HSE06": 5.54}, "lowest_sites_found": [{"what": "anion vacancy", "bonded_sites": ["Ga", "Hf", "Zr"], "nearest_dopant_A": 2.1, "nearest_vacancy_A": 2.7}, {"what": "anion vacancy", "bonded_sites": ["Ga", "Hf", "Zr"], "nearest_dopant_A": 2.2, "nearest_vacancy_A": 2.7}]}, "monoclinic (P2₁/c)": {"search": "PET-MAD relaxed 179 starts, of which 179 kept this phase, and r²SCAN+rVV10 refined 18.", "r²SCAN+rVV10": {"a_b_c_A": [5.311, 5.111, 5.107], "angles_deg": [90.0, 90.0, 98.9], "volume_per_cation_site_A3": 34.24, "by_element": {"Ga": {"coordination": 5.2, "bond_A": 1.969, "bader_charge_e": 2.01}, "Hf": {"coordination": 6.4, "bond_A": 2.109, "bader_charge_e": 2.72}, "Zr": {"coordination": 6.5, "bond_A": 2.132, "bader_charge_e": 2.68}, "O": {"coordination": 3.3, "bond_A": 2.098, "bader_charge_e": -1.35}}}, "r²SCAN": {"a_b_c_A": [5.331, 5.125, 5.117], "angles_deg": [90.0, 90.0, 98.9]}, "PBEsol": {"a_b_c_A": [5.3, 5.109, 5.118], "angles_deg": [90.0, 90.0, 99.2]}, "LDA": {"a_b_c_A": [5.222, 5.066, 5.087], "angles_deg": [90.0, 90.0, 99.5]}, "gap_eV": {"r²SCAN+rVV10": 4.18, "r²SCAN": 4.25, "PBEsol": 3.63, "LDA": 3.64, "HSE06": 5.32}, "last_filled_and_first_empty_levels'_shifts_from_the_polar_phase_eV": {"HSE06": [0.1, -0.12]}, "lowest_sites_found": [{"what": "anion vacancy", "bonded_sites": ["Ga", "Hf", "Hf"], "nearest_dopant_A": 2.0, "nearest_vacancy_A": 3.9}, {"what": "anion vacancy", "bonded_sites": ["Ga", "Hf", "Hf"], "nearest_dopant_A": 2.1, "nearest_vacancy_A": 3.9}]}, "antipolar orthorhombic (Pbca)": {"search": "PET-MAD relaxed 171 starts, of which 162 kept this phase, and r²SCAN+rVV10 refined 18.", "r²SCAN+rVV10": {"a_b_c_A": [5.186, 4.987, 5.04], "volume_per_cation_site_A3": 32.59, "by_element": {"Ga": {"coordination": 5.5, "bond_A": 2.005, "bader_charge_e": 2.01}, "Hf": {"coordination": 6.6, "bond_A": 2.121, "bader_charge_e": 2.72}, "Zr": {"coordination": 6.7, "bond_A": 2.143, "bader_charge_e": 2.69}, "O": {"coordination": 3.4, "bond_A": 2.109, "bader_charge_e": -1.35}}}, "r²SCAN": {"a_b_c_A": [5.195, 5.003, 5.055]}, "PBEsol": {"a_b_c_A": [5.184, 4.987, 5.038]}, "LDA": {"a_b_c_A": [5.142, 4.945, 4.994]}, "gap_eV": {"r²SCAN+rVV10": 4.35, "r²SCAN": 4.38, "PBEsol": 3.84, "LDA": 3.81, "HSE06": 5.47}, "last_filled_and_first_empty_levels'_shifts_from_the_polar_phase_eV": {"HSE06": [0.02, -0.05]}, "lowest_sites_found": [{"what": "anion vacancy", "bonded_sites": ["Ga", "Hf", "Hf"], "nearest_dopant_A": 2.1, "nearest_vacancy_A": 2.9}, {"what": "anion vacancy", "bonded_sites": ["Ga", "Ga", "Hf", "Hf"], "nearest_dopant_A": 2.2, "nearest_vacancy_A": 2.9}]}, "tetragonal (P4₂/nmc)": {"search": "PET-MAD relaxed 171 starts, of which 169 kept this phase, and r²SCAN+rVV10 refined 11.", "r²SCAN+rVV10": {"a_b_c_A": [5.12, 5.033, 5.077], "volume_per_cation_site_A3": 32.71, "by_element": {"Ga": {"coordination": 4.4, "bond_A": 1.912, "bader_charge_e": 1.98}, "Hf": {"coordination": 6.6, "bond_A": 2.129, "bader_charge_e": 2.73}, "Zr": {"coordination": 6.7, "bond_A": 2.144, "bader_charge_e": 2.69}, "O": {"coordination": 3.2, "bond_A": 2.103, "bader_charge_e": -1.36}}, "rms_shift_from_the_pure_phase_A": 0.41, "share_of_Hf_and_Zr_with_eight_bonds_of_those_that_vacancies_allow": 0.48}, "r²SCAN": {"a_b_c_A": [5.139, 5.046, 5.092]}, "PBEsol": {"a_b_c_A": [5.116, 5.032, 5.075]}, "LDA": {"a_b_c_A": [5.069, 4.991, 5.032]}, "gap_eV": {"r²SCAN+rVV10": 4.38, "r²SCAN": 4.4, "PBEsol": 3.8, "LDA": 3.81, "HSE06": 5.52}, "last_filled_and_first_empty_levels'_shifts_from_the_polar_phase_eV": {"HSE06": [0.02, 0.0]}, "lowest_sites_found": [{"what": "anion vacancy", "bonded_sites": ["Ga", "Ga", "Hf", "Hf"], "nearest_dopant_A": 2.1, "nearest_vacancy_A": 3.2}, {"what": "anion vacancy", "bonded_sites": ["Ga", "Hf", "Hf", "Hf"], "nearest_dopant_A": 2.1, "nearest_vacancy_A": 3.2}]}, "non-polar orthorhombic (Pbcn)": {"search": "PET-MAD relaxed 307 starts, of which 172 kept this phase, and r²SCAN+rVV10 refined 18.", "r²SCAN+rVV10": {"a_b_c_A": [5.598, 4.933, 5.162], "volume_per_cation_site_A3": 35.64, "by_element": {"Ga": {"coordination": 4.9, "bond_A": 1.932, "bader_charge_e": 2.01}, "Hf": {"coordination": 5.7, "bond_A": 2.073, "bader_charge_e": 2.73}, "Zr": {"coordination": 5.8, "bond_A": 2.101, "bader_charge_e": 2.7}, "O": {"coordination": 2.9, "bond_A": 2.06, "bader_charge_e": -1.36}}}, "r²SCAN": {"a_b_c_A": [5.669, 4.917, 5.197]}, "PBEsol": {"a_b_c_A": [5.627, 4.925, 5.169]}, "gap_eV": {"r²SCAN+rVV10": 4.21, "r²SCAN": 4.32, "PBEsol": 3.82, "HSE06": 5.41}, "last_filled_and_first_empty_levels'_shifts_from_the_polar_phase_eV": {"HSE06": [-0.28, -0.42]}, "lowest_sites_found": [{"what": "anion vacancy", "bonded_sites": ["Ga", "Ga", "Hf"], "nearest_dopant_A": 2.0, "nearest_vacancy_A": 2.6}, {"what": "anion vacancy", "bonded_sites": ["Ga", "Hf", "Hf"], "nearest_dopant_A": 2.2, "nearest_vacancy_A": 2.6}]}}, "r²SCAN+rVV10_structure_of_the_polar_phase": {"cell_A": [[10.485, 0.0, 0.0], [0.0, 10.014, 0.0], [0.0, 0.0, 10.102]], "fractional_positions": {"Ga": "0.9995 0.0032 0.0093; 0.2119 0.5022 0.2580; 0.5323 0.4973 0.5159; 0.5030 0.7101 0.7248", "Hf": "0.0178 0.0091 0.4955; 0.9770 0.2331 0.7507; 0.0093 0.5014 0.5014; 0.9912 0.7485 0.2439; 0.2303 0.0249 0.7607; 0.2744 0.2689 0.0240; 0.2623 0.2486 0.5035; 0.2350 0.5116 0.7421; 0.2580 0.7249 0.4708; 0.5062 0.0204 0.0246; 0.4913 0.2718 0.2745; 0.4793 0.2434 0.7553; 0.5249 0.5171 0.9879; 0.4924 0.7341 0.2513; 0.7349 0.0066 0.2500; 0.7163 0.9991 0.7568; 0.7616 0.2413 0.9971; 0.7643 0.2330 0.4984; 0.7423 0.5066 0.7479; 0.7707 0.7465 0.9956; 0.7646 0.7404 0.4975", "Zr": "0.9869 0.2399 0.2429; 0.0177 0.5086 0.9963; 0.9877 0.7483 0.7436; 0.2419 0.0160 0.2399; 0.2692 0.7334 0.9914; 0.5085 0.0034 0.4995; 0.7373 0.5064 0.2489", "O": "0.1448 0.1524 0.1267; 0.1160 0.1420 0.3743; 0.1270 0.1536 0.6260; 0.0892 0.1000 0.8774; 0.0700 0.4074 0.1735; 0.1776 0.4104 0.4300; 0.0638 0.4098 0.6816; 0.1862 0.4127 0.9212; 0.1458 0.6407 0.1246; 0.0997 0.6357 0.3724; 0.1404 0.6447 0.6181; 0.1161 0.6470 0.8701; 0.0830 0.9031 0.1454; 0.1750 0.8960 0.3979; 0.0875 0.9039 0.6614; 0.3982 0.1408 0.1445; 0.3633 0.1152 0.3845; 0.3761 0.0976 0.6357; 0.3503 0.1161 0.8968; 0.3232 0.3714 0.1887; 0.4290 0.3578 0.4445; 0.3147 0.3399 0.6824; 0.4357 0.3500 0.9287; 0.4109 0.6422 0.0933; 0.3373 0.6220 0.3271; 0.3916 0.6186 0.5985; 0.3790 0.6104 0.8528; 0.3408 0.8927 0.1042; 0.4175 0.8440 0.4162; 0.2885 0.8555 0.8328; 0.6403 0.1401 0.1261; 0.6140 0.1400 0.3777; 0.6277 0.1341 0.6294; 0.5984 0.1425 0.8821; 0.5713 0.4146 0.1662; 0.6719 0.3947 0.4182; 0.5687 0.4060 0.6851; 0.6902 0.4134 0.9243; 0.6484 0.6476 0.1226; 0.6050 0.6332 0.3757; 0.6429 0.6288 0.6167; 0.6209 0.6519 0.8634; 0.5679 0.9099 0.1877; 0.6762 0.9038 0.4276; 0.5442 0.8864 0.6783; 0.6601 0.9054 0.9352; 0.8890 0.1040 0.1138; 0.8654 0.1041 0.3692; 0.8831 0.0989 0.6184; 0.8386 0.1164 0.8604; 0.8193 0.3393 0.1733; 0.9262 0.3392 0.4228; 0.8188 0.3396 0.6693; 0.9362 0.3368 0.9271; 0.8940 0.6129 0.1235; 0.8591 0.6069 0.3756; 0.8884 0.6099 0.6245; 0.8691 0.6101 0.8735; 0.8239 0.8465 0.1729; 0.9295 0.8441 0.4232; 0.8122 0.8410 0.6782; 0.9334 0.8547 0.9194"}}, "notes_on_the_results": {"doubts": ["The cell that is listed as tetragonal is so only on average. It has distorted with the cell's own period, and only 48% of the Hf and Zr that could have eight bonds keep them. An undistorted tetragonal phase would lie higher.", "In LDA, the Pbcn phase relaxed to a structure nearer to the tetragonal phase. It ended 0.32 Å rms from the pure tetragonal phase, with 3 atoms over 0.7 Å from its sites, and 23% of the way to the polar phase."]}, "run_times": ["one phase's search with PET-MAD, and its r²SCAN+rVV10 relaxations in our DFT code, 20 runs (94 atoms): 761 to 6,270 s each on 8 vCPUs (AMD EPYC, AMD EPYC 9755, Intel Xeon 6975P-C).", "tighter r²SCAN+rVV10 relaxations of the phases in our DFT code, 13 runs (94 atoms): 64 to 112 s each on 8 vCPUs (AMD EPYC 9755).", "r²SCAN+rVV10 single points in our DFT code, with a search for lower electronic states and Bader charges (94 atoms): 1,834 s on 8 vCPUs (AMD EPYC 9755).", "the phases, bands and saddle relaxed again in r²SCAN, in our DFT code, with steps from PET-MAD (94 atoms): 1,897 s on 8 vCPUs (AMD EPYC 9755).", "tighter r²SCAN relaxations of the phases in our DFT code (94 atoms): 330 s on 8 vCPUs (AMD EPYC 9755).", "r²SCAN single points in our DFT code, with a search for lower electronic states (94 atoms): 777 s on 8 vCPUs (AMD EPYC 9755).", "the phases, bands and saddle relaxed again in PBEsol, in our DFT code, with steps from PET-MAD (94 atoms): 1,159 s on 8 vCPUs (AMD EPYC 9755).", "tighter PBEsol relaxations of the phases in our DFT code (94 atoms): 309 s on 8 vCPUs (AMD EPYC 9755).", "PBEsol single points in our DFT code, with a search for lower electronic states (94 atoms): 194 s on 8 vCPUs (AMD EPYC 9755).", "the phases, bands and saddle relaxed again in LDA, in our DFT code, with steps from PET-MAD (94 atoms): 1,413 s on 8 vCPUs (AMD EPYC 9755).", "tighter LDA relaxations of the phases in our DFT code (94 atoms): 205 s on 8 vCPUs (AMD EPYC 9755).", "LDA single points in our DFT code, with a search for lower electronic states (94 atoms): 228 s on 8 vCPUs (AMD EPYC 9755).", "HSE06 single points in our DFT code, with a search for lower electronic states, 2 runs (94 atoms): 14 to 75 s each on one H100.", "r²SCAN+rVV10 single points in our DFT code, with a search for lower electronic states, 2 runs (94 atoms): 236 to 319 s each on 8 vCPUs (AMD EPYC 9755)."]}